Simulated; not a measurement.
{"material": "amorphous B₄₇Al₃₃Si₂₀ oxynitride with 45% N", "nominal_atomic_percent": {"Al": 14.31, "B": 20.38, "N": 25.49, "O": 31.15, "Si": 8.67}, "how_its_cells_were_made": "The learned potential PET-MAD-S 1.6 cooled 6 melts of about 99 atoms (starting temperature 3400 to 4200 K) at 93 to 120 K/ps, with its pressure corrected to DFT's, to 45% of their starting temperature, and then to 300 K in a few ps. VASP, in r²SCAN+rVV10 without spin, then relaxed each glass's atoms and volume at 0 K. Springs kept the hot anions from pairing. So fast a quench leaves more disorder than a real glass has, and the composition may really crystallise or unmix.", "caution": "Some of these results are doubtful; see the notes after them.", "cell": "Number 4 of 6. One cell's values scatter about the glass's.", "atoms_in_the_cell": {"Al": 14, "B": 19, "N": 25, "O": 30, "Si": 9}, "structure": {"method": "A learned potential's quench, last relaxed in r²SCAN+rVV10 by our DFT code.", "cubic_cell_side_angstrom": 10.386, "positions_angstrom": {"Al": [[7.04, 0.3, 7.77], [1.09, 5.09, 6.92], [3.67, 4.31, 6.41], [4.84, 7.99, 7.78], [1.7, 8.42, 8.96], [9.88, 3.34, 8.48], [9.44, 4.01, 1.47], [2.1, 7.64, 2.88], [4.61, 3.93, 9.61], [7.08, 6.07, 3.19], [9.64, 3.48, 5.15], [3.15, 6.61, 5.23], [5.29, 0.7, 3.11], [3.55, 9.09, 4.89]], "B": [[6.24, 5.8, 9.03], [9.89, 0.94, 7.6], [5.03, 1.28, 9.38], [7.63, 3.91, 6.65], [1.65, 2.18, 7.0], [3.96, 6.36, 9.09], [0.73, 9.7, 3.67], [3.37, 8.48, 0.07], [5.38, 2.66, 7.16], [0.26, 5.91, 9.5], [7.35, 8.66, 6.89], [0.74, 5.68, 1.63], [7.77, 6.41, 5.94], [0.62, 5.53, 4.05], [2.52, 1.69, 2.69], [4.56, 4.87, 3.55], [5.37, 8.1, 1.75], [7.14, 8.09, 9.37], [7.79, 1.67, 1.99]], "N": [[3.51, 5.34, 9.99], [3.9, 5.04, 4.76], [9.01, 2.4, 2.34], [6.55, 8.79, 8.16], [3.48, 7.8, 9.11], [6.61, 1.96, 2.79], [0.2, 5.03, 2.78], [8.69, 0.87, 8.46], [1.7, 9.46, 4.73], [5.13, 6.25, 8.23], [1.86, 6.5, 1.53], [7.72, 0.93, 0.78], [9.92, 10.35, 3.54], [6.22, 4.67, 9.96], [7.28, 6.69, 9.57], [2.35, 9.49, 0.02], [2.33, 1.14, 6.25], [0.53, 1.95, 7.85], [0.16, 5.0, 8.43], [3.6, 1.84, 3.44], [1.42, 1.38, 1.99], [4.09, 7.76, 1.14], [7.78, 4.79, 1.92], [5.7, 9.57, 2.07], [6.32, 6.99, 1.85]], "O": [[7.82, 6.55, 4.61], [0.38, 2.44, 4.38], [3.6, 7.76, 3.8], [8.06, 3.68, 4.51], [5.96, 4.6, 3.61], [8.04, 7.51, 6.69], [8.97, 3.46, 6.84], [4.09, 5.08, 2.26], [1.44, 6.63, 4.25], [1.59, 9.11, 7.41], [7.39, 5.25, 6.6], [2.04, 3.51, 6.76], [4.07, 8.07, 6.2], [7.47, 8.9, 0.03], [4.6, 3.67, 7.82], [9.42, 2.84, 10.16], [7.33, 9.84, 6.22], [0.55, 7.22, 9.43], [10.07, 0.14, 6.49], [5.48, 1.36, 8.0], [2.61, 5.89, 6.78], [1.27, 9.14, 2.38], [4.39, 2.24, 10.02], [0.21, 4.99, 5.31], [6.73, 2.92, 6.88], [5.46, 0.12, 9.94], [10.37, 5.33, 0.47], [4.6, 0.12, 4.8], [10.3, 0.21, 0.22], [4.6, 2.53, 5.88]], "Si": [[7.2, 3.52, 3.15], [6.57, 10.07, 0.69], [6.91, 5.78, 0.69], [1.26, 10.25, 1.06], [3.43, 6.07, 1.13], [9.06, 1.18, 10.12], [1.24, 10.11, 6.23], [10.23, 1.51, 3.16], [3.62, 1.47, 5.16]]}}, "density": {"method": "The volume that VASP's r²SCAN+rVV10 gave after the learned potential's quench.", "known_error": "It was 4% from the measured density (root mean square) in 45 oxide glasses and dense films.", "g_per_cm3": 2.47}, "thermal_conductivity": {"method": "Calculated by the harmonic theory of Allen and Feldman, in r²SCAN+rVV10 without spin, by our plane-wave PAW DFT code. That relaxed the cell's atoms again at its volume, to 0.003 eV/Å, and found its force constants by perturbation theory, at 500 eV and Γ. They were interpolated to 4×4×4 wavevectors, with the long-ranged forces of the Born charges. A mode's diffusivity sums its couplings to the others by the heat flux, and we gave that sum's delta function a Gaussian's standard deviation of 1.9 meV, which is four spacings of the lower half of the modes. The modes have Bose–Einstein statistics, and the structure is frozen at every temperature. Anharmonicity, the long free paths of sound waves, any electrons' heat and a film's interfaces are left out.", "known_error": "It usually reads low, and it failed its check on films. For about 55 bulk oxide glasses at room temperature, it gave a median 0.8 of the measured value, and 0.65 to 1.1 for eight in ten. About a quarter of those were measured as diffusivities, which we multiplied by our own heat capacities. For 19 oxide and nitride films the median was 0.8 too, but that range was 0.5 to 1.6, and it predicted the changes between one laboratory's films no better than assuming none. In–Zn and In–Ga–Zn oxides read 0.45 to 0.75, and no oxide of Hf or Zr could be checked. Other temperatures are nearly unchecked, and the cold values can be much lower still, as Si₃N₄'s was at 100 K.", "at_300_k_w_per_m_k": 0.977, "along_x_y_and_z_at_300_k_w_per_m_k": [0.853, 0.998, 1.08], "by_temperature_w_per_m_k": {"100 K": 0.409, "150 K": 0.614, "200 K": 0.77, "250 K": 0.887, "300 K": 0.977, "400 K": 1.1, "500 K": 1.18, "600 K": 1.23}}, "dielectric_response": {"method": "Perturbation theory in r²SCAN+rVV10 by our DFT code, on a shifted 2×2×2 mesh, with the ions' part from the harmonic modes at Γ. One soft mode can dominate that part in a cell.", "known_error": "These weren't themselves checked against measurements. In 356 oxide cells both constants were a median 2% above those of a method in VASP, whose static constant erred by about 25% against measured oxides. That one was 1.6 to 1.8 times too high for five of nine films with much La or Zr, and only 0.4 to 0.6 of the four highest measured constants, those of Nb₂O₅, SrTa₂O₆, LaLuO₃ and a bismuth borate.", "electronic_dielectric_constant": 2.99, "static_dielectric_constant": 6.69, "mean_born_charges_e": {"Al": 2.72, "B": 2.08, "N": -2.07, "O": -1.81, "Si": 3.15}}, "notes_on_the_results": {"caution": ["In this cell, as last relaxed in r²SCAN+rVV10 by our DFT code, boron has only two neighbours within 2 Å at 1 of 19 sites. The learned potential's fast quench often leaves such atoms, which a real glass needn't have. In r²SCAN+rVV10, cells with them typically have a harmonic mode at 1,800 to 2,100 cm⁻¹, which cells without them lack."]}, "run_times": ["r²SCAN+rVV10 relaxation, perturbation theory with a field and Allen–Feldman sums in our DFT code (97 atoms): 344 s on 16 vCPUs (AMD EPYC)."]}